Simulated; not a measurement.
{"formula": "Cu2ZnGeS4", "space_group": "Pmn2_1", "property": "dielectric response", "method": {"name": "r²SCAN perturbation theory, at 0 K", "program": "dft"}, "notes": ["In our tests on crystals that have gaps under 1.5 eV and no Pb or Bi, the electronic permittivity was up to 40% off.", "Our six compounds of Cu had electronic permittivities 15 to 38% too high.", "The indices and the reflectance, at normal incidence, hold well below the gap and above the vibrations, and the polarisability is by Clausius and Mossotti's relation. A single permittivity is a mean over directions, and the single index and the reflectance follow from the mean electronic permittivity. The principal indices are listed lowest first, and the birefringence is their spread.", "Tensors have x along a and y in the plane of a and b, and a Born tensor is that of the atom at its site's listed position, with a row for each direction of the field. An element's sites are numbered in the structure's order.", "The listed frequencies are harmonic, at Γ and transverse, with each degenerate set given once. Stability away from Γ wasn't calculated.", "The static permittivity is for a cell that keeps its shape, so it leaves out any part from a piezoelectric strain.", "The remaining notes are on the crystal's structure and ground state.", "A real form can lie above another if it is made at high pressure or temperature. DFT can also misrank two forms, as r²SCAN puts rutile above anatase, and hcp Co above bcc.", "r²SCAN puts Cu's and Ag's filled d levels too high, so such a compound's gap is typically 0.6 to 1.1 eV too narrow, and can close."], "caution": "Some of these results are doubtful; see the notes after them.", "structure": {"cell": {"a": 7.414, "b": 6.482, "c": 6.17}, "sites": [["Cu", "4b", 0.2492, 0.17, 0], ["Zn", "2a", 0, 0.3437, 0.4924], ["Ge", "2a", 0, 0.6672, 0.9924], ["S", "2a", 0, 0.341, 0.8723], ["S", "2a", 0, 0.678, 0.3571], ["S", "4b", 0.2441, 0.8379, 0.8686]], "relaxed_in": "r²SCAN", "starting_structure": "a calculated one from the Materials Project"}, "values": {"static_permittivity": 9.79, "electronic_permittivity": 7.71, "ionic_permittivity": 2.09, "refractive_index": 2.78, "principal_refractive_indices": [2.689, 2.799, 2.839], "birefringence": 0.15, "reflectance_below_the_gap": 0.221, "electronic_polarisability_Å3_per_formula_unit": 24.5, "static_permittivity_tensor": [[9.87, 0, 0], [0, 9.27, 0], [0, 0, 10.2]], "electronic_permittivity_tensor": [[7.23, 0, 0], [0, 7.83, 0], [0, 0, 8.06]], "born_charges_e": [{"site": "Cu", "mean": 0.59, "tensor": [[0.56, -0.15, -0.16], [0.09, 0.6, -0.06], [0.13, 0.15, 0.61]]}, {"site": "Zn", "mean": 2.07, "tensor": [[2.26, 0, 0], [0, 1.8, 0.19], [0, -0.23, 2.15]]}, {"site": "Ge", "mean": 2.83, "tensor": [[2.81, 0, 0], [0, 2.66, -0.02], [0, -0.03, 3.01]]}, {"site": "S1", "mean": -1.58, "tensor": [[-0.8, 0, 0], [0, -1.9, -0.75], [0, -0.46, -2.05]]}, {"site": "S2", "mean": -1.48, "tensor": [[-0.81, 0, 0], [0, -1.49, 0.3], [0, 0.58, -2.14]]}, {"site": "S3", "mean": -1.51, "tensor": [[-2.29, -0.07, 0.04], [-0.15, -1.13, 0.26], [0.14, 0.17, -1.1]]}], "infrared_active_frequencies_cm-1": [74, 81, 87, 91, 93, 101, 113, 113, 114, 119, 144, 153, 165, 171, 175, 183, 250, 263, 273, 276, 287, 288, 291, 306, 308, 309, 315, 319, 339, 348, 359, 373, 376, 377, 385], "permittivity_that_each_adds": [0.0, 0.13, 0.02, 0.0, 0.01, 0.0, 0.02, 0.0, 0.0, 0.0, 0.0, 0.04, 0.02, 0.08, 0.01, 0.0, 0.22, 0.28, 0.0, 0.08, 0.15, 0.11, 0.13, 0.0, 0.04, 0.06, 0.08, 0.04, 0.0, 0.02, 0.21, 0.01, 0.02, 0.17, 0.12], "other_optical_frequencies_cm-1": [63, 70, 87, 103, 163, 245, 270, 281, 310, 362], "highest_polar_longitudinal_frequency_cm-1": 397}, "measured": ["Measured on Cu2ZnGeS4 (phase not stated): electronic permittivity 6.3 (Sellmeier extrapolation to infinite wavelength, spectroscopic ellipsometry).", "Measured on Cu2ZnGeS4 (phase not stated): refractive index 2.65 (at 886 nm, at photon energy 1.4 eV).", "Measured on Cu2ZnGeS4 (I-4): refractive index 2.65 (at 886 nm, variable-angle spectroscopic ellipsometry)."], "ground_state": {"method": "r²SCAN", "program": "dft", "energy_above_hull_meV_per_atom": 6, "magnetic_order": "none"}, "notes_on_the_results": {"notes": ["The k-mesh may be coarse for the vibrations. It wasn't refined further, since a small error in their forces would change the static permittivity by under 4%.", "The least direct gap is only 0.91 eV in r²SCAN, whose gaps are usually too narrow, so the electronic permittivity and the figures that follow from it may be too large. In our tests r²SCAN's ε∞ was 7% above measurement in GaAs, but 29% in Cu₂O, whose band edge has d states.", "Of the 2.09 that the ions add to the mean permittivity, 0.28 comes from the vibration at 263 cm⁻¹ (kinetic energy 77% S and 13% Cu), 0.22 from that at 250 cm⁻¹ (74% S and 20% Cu) and 0.21 from that at 359 cm⁻¹ (74% S and 26% Ge). The lowest vibration that adds 0.1 or more is at 81 cm⁻¹ (44% Cu, 33% Zn and 15% S), and adds 0.13. The polar vibrations' mean frequency, weighted by what each adds and taken over inverse squares, is 204 cm⁻¹.", "The lowest optical vibration's kinetic energy is 78% Cu and 22% S, and the highest one's 74% S and 26% Ge.", "The remaining notes are on the crystal's structure and ground state.", "The crystal lies 6 meV per atom above another structure of this formula, one from our own calculations in space group I-4."], "on_the_method": {"known_error": "In our tests against measurements, in r²SCAN, electronic permittivities over 5, in transition metals' compounds, were typically 16% too high (12 crystals), and static ones under 20 in those compounds were 13% off (10, mostly measured at room temperature)."}}, "run_times": {"this_property": ["r²SCAN DFPT Γ-point phonons, permittivity and Born charges with their ground state (16 atoms, 96 k-points, 294-point k-mesh for the density and further k-points of its own for the field's response): 3.4 min on 16 vCPUs (AMD EPYC)."]}}